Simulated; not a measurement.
{"material": "amorphous Si₀.₉Nb₀.₁O₂.₀₅ on GaN", "family": "amorphous insulators on GaN and silicon carbide", "design": {"channel": "GaN", "host": "Si", "guest": "Nb", "share": 0.1, "nitrogen": 0}, "what": "one cell of amorphous Si₀.₉Nb₀.₁O₂.₀₅", "formula": "Nb4O76Si33", "method": "Quenched from the melt with the learned potential PET-MAD, which also gave the vibrations, and relaxed with its cell in r²SCAN (our DFT code). The gap with vibrations is from one snapshot, so its difference from the gap at rest is noisy. A gap is at Γ. It passes over one filled level for every 20 anions, and up to as many empty ones that are spread over fewer than ten atoms. The optical permittivity is from r²SCAN in VASP.", "check_against_measurements": {"summary": "Barriers for holes were compared with 18 photoemission values from three groups, mostly of simple oxides on GaN. A change of insulator within one group's values was 0.63 eV off, against 1.03 eV for predicting no change, but among the metal oxides alone it was hardly better than predicting no change. Barriers for electrons failed the same check (1.6 eV off, no better than no change), and oxynitrides, the interface's own dipole and the other properties are unchecked.", "properties": {"barrier for holes": {"bar": "missed, with an error in a change of 0.63 eV, where 0.5 was allowed and predicting no change gives 1.03", "least_change_taken_as_resolved": "0.65 eV"}}, "failed": {"barrier for electrons": "an error in a change of 1.63 eV, against a bar of 0.50 and 1.60 for predicting no change"}}, "known_limit": "Against 12 measured cases on GaN and SiC, ten of this method's conduction edges were within about 0.8 eV, as often high as low. MgO's was about 3 eV too low, and that of an oxide of Al and Ti 1.5 eV too high. So a change in the barrier for electrons between insulators was no better than predicting none.", "caveats": ["By our own rule, a cell is partly crystallised if its cations' strongest Bragg peak is over half a perfect crystal's. Glassy ones have 0.15 to 0.4 of it, and some lie between.", "The hybrid's gaps of these glasses can miss those of real films by about 2 eV either way. Silica's is 9.9 eV against a measured 8.9 (Afanas'ev and Stesmans, 2000), and MgO's barriers on GaN are 2.3 eV for holes and 0.1 for electrons, against a measured 1.2 and 2.8 (Supardan and colleagues, 2019)."], "quench_ps": 13.8, "partly_crystallised": false, "density_g_cm3": 2.423, "optical_permittivity_zz": 2.279, "gap_ev": {"r2scan": 4.71, "hse06": 5.885, "dielectric_dependent_pbe0": 8.569, "dielectric_dependent_pbe0_with_vibrations": 8.619}, "cations": {"Nb": {"anions_around": 5.25, "median_bond_angstrom": 1.914}, "Si": {"anions_around": 4.0, "median_bond_angstrom": 1.619}}, "largest_force_left_ev_angstrom": 0.021, "structure_from_learned_potential": {"lattice_angstrom": [[11.991, 0.0, 0.0], [0.0, 11.991, 0.0], [0.0, 0.0, 11.991]], "sites_fractional": [["O", 0.6246, 0.7091, 0.3814], ["Nb", 0.8959, 0.1751, 0.5393], ["Si", 0.7611, 0.1253, 0.3208], ["O", 0.7708, 0.2448, 0.0792], ["O", 0.5427, 0.2581, 0.0927], ["O", 0.3777, 0.993, 0.7713], ["Si", 0.5814, 0.9506, 0.0568], ["O", 0.9059, 0.5742, 0.6874], ["O", 0.957, 0.5358, 0.4226], ["Si", 0.7764, 0.5719, 0.7141], ["O", 0.9858, 0.0846, 0.4359], ["O", 0.2493, 0.6627, 0.9348], ["Si", 0.4818, 0.3012, 0.4584], ["Si", 0.9738, 0.6854, 0.981], ["Si", 0.1229, 0.7485, 0.6768], ["O", 0.6134, 0.8243, 0.5805], ["O", 0.7803, 0.996, 0.2858], ["O", 0.3949, 0.5832, 0.3088], ["O", 0.3721, 0.1975, 0.7021], ["O", 0.593, 0.4192, 0.9646], ["O", 0.6706, 0.6966, 0.1566], ["O", 0.1902, 0.0648, 0.6825], ["Si", 0.7551, 0.7688, 0.0796], ["O", 0.6333, 0.3492, 0.7544], ["O", 0.7615, 0.9889, 0.6314], ["O", 0.5132, 0.6025, 0.5888], ["O", 0.21, 0.7146, 0.3519], ["O", 0.7634, 0.1442, 0.4517], ["Si", 0.4961, 0.3747, 0.0468], ["Si", 0.0643, 0.028, 0.3406], ["O", 0.8428, 0.843, 0.1484], ["O", 0.7197, 0.6944, 0.7002], ["O", 0.1812, 0.3628, 0.9096], ["Si", 0.4524, 0.5508, 0.7002], ["Si", 0.0716, 0.0894, 0.7438], ["O", 0.0948, 0.3468, 0.2851], ["O", 0.0055, 0.8073, 0.9325], ["Si", 0.3377, 0.319, 0.6516], ["Si", 0.3205, 0.6932, 0.2769], ["O", 0.5267, 0.9497, 0.408], ["Nb", 0.057, 0.4138, 0.4242], ["Si", 0.4616, 0.9193, 0.8449], ["O", 0.1258, 0.1292, 0.2693], ["O", 0.8818, 0.0586, 0.0977], ["O", 0.5324, 0.9282, 0.18], ["O", 0.9675, 0.1044, 0.6582], ["O", 0.0289, 0.4153, 0.764], ["Si", 0.8838, 0.1902, 0.1323], ["O", 0.6463, 0.0681, 0.0571], ["O", 0.9948, 0.9566, 0.25], ["Si", 0.2482, 0.3709, 0.0247], ["Si", 0.4357, 0.05, 0.436], ["O", 0.3661, 0.0355, 0.5513], ["O", 0.4696, 0.4617, 0.1451], ["O", 0.3774, 0.3559, 0.9869], ["Si", 0.1269, 0.3285, 0.7933], ["Si", 0.8964, 0.656, 0.4076], ["O", 0.2187, 0.7955, 0.7598], ["Si", 0.6849, 0.6426, 0.2786], ["Si", 0.8745, 0.9629, 0.1941], ["O", 0.3675, 0.0198, 0.3187], ["Si", 0.0131, 0.548, 0.7629], ["O", 0.5876, 0.336, 0.5358], ["O", 0.1758, 0.4616, 0.4854], ["O", 0.2781, 0.687, 0.1492], ["O", 0.3482, 0.6249, 0.7385], ["O", 0.7921, 0.2792, 0.6154], ["O", 0.9903, 0.5899, 0.8879], ["O", 0.033, 0.9927, 0.8285], ["O", 0.4026, 0.7979, 0.2913], ["O", 0.4938, 0.1705, 0.4306], ["Si", 0.4589, 0.9186, 0.2917], ["Si", 0.6284, 0.454, 0.8414], ["O", 0.0796, 0.2046, 0.8116], ["O", 0.806, 0.6834, 0.504], ["O", 0.3614, 0.3135, 0.5192], ["O", 0.8189, 0.6392, 0.2968], ["O", 0.9942, 0.7498, 0.3964], ["Si", 0.1222, 0.7928, 0.4197], ["O", 0.7503, 0.5145, 0.834], ["Si", 0.1118, 0.2449, 0.1975], ["Nb", 0.7132, 0.8797, 0.71], ["O", 0.22, 0.4926, 0.0754], ["Si", 0.3074, 0.7181, 0.8263], ["O", 0.6685, 0.853, 0.0162], ["Si", 0.6521, 0.1872, 0.1185], ["O", 0.0047, 0.2439, 0.1111], ["O", 0.2097, 0.3348, 0.6874], ["O", 0.8408, 0.6864, 0.0129], ["O", 0.8664, 0.1968, 0.2679], ["Si", 0.2029, 0.6251, 0.0568], ["O", 0.653, 0.1705, 0.2535], ["O", 0.1519, 0.7731, 0.5496], ["Si", 0.9686, 0.8748, 0.8221], ["O", 0.1131, 0.6155, 0.7034], ["O", 0.1386, 0.9263, 0.3945], ["O", 0.4106, 0.4232, 0.6933], ["O", 0.8337, 0.8763, 0.8167], ["O", 0.7169, 0.4938, 0.6159], ["O", 0.0072, 0.8104, 0.7089], ["O", 0.6185, 0.5253, 0.285], ["Nb", 0.6436, 0.6862, 0.5374], ["O", 0.4782, 0.9628, 0.9709], ["O", 0.585, 0.9233, 0.7886], ["Si", 0.3262, 0.0723, 0.6759], ["O", 0.0705, 0.6573, 0.0728], ["O", 0.414, 0.7939, 0.857], ["O", 0.4756, 0.3782, 0.3489], ["Si", 0.6839, 0.358, 0.6276], ["O", 0.5429, 0.55, 0.7998], ["O", 0.9888, 0.2973, 0.5099], ["Si", 0.4875, 0.4896, 0.2751], ["O", 0.2161, 0.2759, 0.1165]]}, "structure_after_r2scan": {"lattice_angstrom": [[11.803, -0.03, 0.39], [-0.03, 11.826, 0.23], [0.39, 0.23, 12.364]], "sites_fractional": [["O", 0.6208, 0.7093, 0.3899], ["Nb", 0.8741, 0.143, 0.5417], ["Si", 0.7504, 0.1071, 0.3263], ["O", 0.7719, 0.2583, 0.0997], ["O", 0.5385, 0.2582, 0.1124], ["O", 0.3888, 0.9988, 0.765], ["Si", 0.581, 0.9672, 0.0466], ["O", 0.9169, 0.569, 0.6834], ["O", 0.948, 0.5263, 0.3992], ["Si", 0.7822, 0.5637, 0.7029], ["O", 0.9689, 0.0559, 0.4376], ["O", 0.2408, 0.6786, 0.9414], ["Si", 0.4838, 0.3094, 0.4568], ["Si", 0.9648, 0.6816, 0.9804], ["Si", 0.1323, 0.7464, 0.6775], ["O", 0.6341, 0.8394, 0.5753], ["O", 0.7823, 0.982, 0.2827], ["O", 0.4014, 0.59, 0.2959], ["O", 0.3824, 0.1987, 0.683], ["O", 0.6039, 0.4023, 0.9624], ["O", 0.6681, 0.7334, 0.1731], ["O", 0.1962, 0.0659, 0.6861], ["Si", 0.7549, 0.7863, 0.0777], ["O", 0.6235, 0.3412, 0.7525], ["O", 0.7943, 0.9936, 0.6335], ["O", 0.5175, 0.6118, 0.6047], ["O", 0.212, 0.7038, 0.3573], ["O", 0.7423, 0.1145, 0.4544], ["Si", 0.5018, 0.3735, 0.0523], ["Si", 0.0581, 0.0162, 0.3411], ["O", 0.8551, 0.8611, 0.1207], ["O", 0.7251, 0.6903, 0.6923], ["O", 0.1911, 0.3497, 0.913], ["Si", 0.4537, 0.5507, 0.7133], ["Si", 0.0706, 0.0941, 0.7402], ["O", 0.1214, 0.347, 0.2972], ["O", 0.0044, 0.8036, 0.9265], ["Si", 0.3395, 0.3246, 0.6481], ["Si", 0.317, 0.6944, 0.2682], ["O", 0.5219, 0.95, 0.3895], ["Nb", 0.0401, 0.3982, 0.4247], ["Si", 0.4685, 0.9272, 0.841], ["O", 0.1167, 0.1271, 0.2744], ["O", 0.8994, 0.0777, 0.1093], ["O", 0.5173, 0.9513, 0.1656], ["O", 0.9834, 0.1221, 0.6483], ["O", 0.0294, 0.4124, 0.786], ["Si", 0.8846, 0.2056, 0.1516], ["O", 0.6543, 0.0823, 0.049], ["O", 0.9996, 0.9451, 0.2493], ["Si", 0.2503, 0.3679, 0.024], ["Si", 0.4343, 0.0523, 0.4307], ["O", 0.3706, 0.0266, 0.5497], ["O", 0.4834, 0.4685, 0.1412], ["O", 0.3853, 0.3612, 0.9935], ["Si", 0.1291, 0.3238, 0.8052], ["Si", 0.898, 0.6524, 0.4001], ["O", 0.2256, 0.7997, 0.753], ["Si", 0.6879, 0.6604, 0.2818], ["Si", 0.8846, 0.9662, 0.1901], ["O", 0.3604, 0.033, 0.3223], ["Si", 0.0128, 0.5456, 0.769], ["O", 0.5859, 0.3395, 0.5344], ["O", 0.1347, 0.4377, 0.5148], ["O", 0.2624, 0.6817, 0.152], ["O", 0.3498, 0.6246, 0.7577], ["O", 0.7723, 0.2514, 0.6159], ["O", 0.9752, 0.5905, 0.887], ["O", 0.0189, 0.9922, 0.8181], ["O", 0.3896, 0.8095, 0.2727], ["O", 0.4891, 0.1768, 0.4312], ["Si", 0.4481, 0.9311, 0.2809], ["Si", 0.6286, 0.442, 0.8386], ["O", 0.0779, 0.1982, 0.8196], ["O", 0.8044, 0.6696, 0.4995], ["O", 0.361, 0.3344, 0.5178], ["O", 0.8237, 0.6633, 0.2936], ["O", 0.998, 0.7446, 0.4076], ["Si", 0.1271, 0.7857, 0.4255], ["O", 0.7522, 0.5032, 0.8213], ["Si", 0.116, 0.2496, 0.209], ["Nb", 0.7257, 0.8765, 0.7034], ["O", 0.2138, 0.4908, 0.0669], ["Si", 0.3065, 0.7268, 0.831], ["O", 0.6677, 0.8654, 0.0119], ["Si", 0.6522, 0.1882, 0.1284], ["O", 0.0038, 0.2718, 0.1383], ["O", 0.2117, 0.3331, 0.6967], ["O", 0.8295, 0.6874, 0.019], ["O", 0.8548, 0.1929, 0.2818], ["Si", 0.1931, 0.6257, 0.0585], ["O", 0.645, 0.149, 0.2562], ["O", 0.1601, 0.7674, 0.5501], ["Si", 0.9668, 0.8677, 0.8178], ["O", 0.1225, 0.6132, 0.7145], ["O", 0.1412, 0.9198, 0.3917], ["O", 0.4113, 0.4251, 0.6943], ["O", 0.8296, 0.859, 0.8145], ["O", 0.7267, 0.4816, 0.6141], ["O", 0.0123, 0.8069, 0.708], ["O", 0.6286, 0.5385, 0.2733], ["Nb", 0.646, 0.6943, 0.5385], ["O", 0.4864, 0.9793, 0.9574], ["O", 0.5957, 0.9223, 0.7809], ["Si", 0.3333, 0.072, 0.6697], ["O", 0.0561, 0.6497, 0.0704], ["O", 0.4138, 0.8024, 0.8601], ["O", 0.488, 0.3856, 0.3459], ["Si", 0.6776, 0.348, 0.6267], ["O", 0.5403, 0.5407, 0.8085], ["O", 0.9495, 0.276, 0.4814], ["Si", 0.4979, 0.4964, 0.2661], ["O", 0.22, 0.2706, 0.1179]]}, "run_times": ["r²SCAN and HSE06 on the channel's crystal in our DFT code (4 atoms): 11 s on 16 vCPUs (Intel Xeon).", "melt, quench and vibrations of the glass with PET-MAD, 6 runs (113 atoms): 2,603 to 3,051 s each on 4 vCPUs (AMD EPYC).", "r²SCAN relaxation of the glass in our DFT code, 6 runs (113 atoms): 96 to 999 s each on 16 vCPUs (AMD EPYC, Intel Xeon).", "levels of the glass in our DFT code, once with HSE06 and twice with dielectric-dependent PBE0, 6 runs (113 atoms): 192 to 512 s each on 16 vCPUs (AMD EPYC, Intel Xeon).", "melt and quench of the insulator on the channel with PET-MAD, 10 runs (296 atoms): 634 to 1,875 s each on 16 vCPUs (AMD EPYC, Intel Xeon).", "r²SCAN relaxation of the stack in our DFT code, 10 runs (386 atoms): 375 to 1,312 s each on 16 vCPUs (AMD EPYC, Intel Xeon)."]}